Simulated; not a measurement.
{"formula": "BiCuW2O8", "space_group": "P-1", "property": "point defect", "of": {"defect": "Pb on Bi's site"}, "method": {"name": "r²SCAN supercell at one k-point, searched from several starting structures in PBEsol, corrected for its size, and set against HSE06's band edges", "program": "VASP 6.6.1, with our DFT code for the band edges and the permittivity, and pydefect 0.10.1 for the correction", "known_error": "Twenty-four acceptors' levels were 0.26 eV from measured ones on average, and mostly too deep; formation energies were 0.5 eV off for Schottky and Frenkel pairs, nearly all in halides, and a like calculation of neutral oxygen vacancies was 0.8 eV off."}, "notes": ["Charges from +1 to −1 were calculated, in a supercell of 60 atoms whose images lie 9.5 Å apart. There, at one mean-value k-point, away from Γ, VASP relaxed eight defect structures with PBEsol, and then, with r²SCAN, the best at each charge that the defect held. A relaxation stops, often at its first step in the second functional, once it is predicted to gain under 4 meV more in the first or 8 meV in the second, and that gain is counted. One that runs out of steps may have up to 50 meV left. The size correction (after Kumagai and Oba) uses a static permittivity of 20 to 78 by axis.", "The band edges are HSE06's, by our DFT code, 2.3 eV apart. Aligned by the mean electrostatic potential, HSE06's valence-band top lies 0.72 eV below r²SCAN's, and its conduction-band bottom 0.33 eV above r²SCAN's, whose gap is 1.29 eV with the supercell's settings. These values leave out spin–orbit coupling, which narrows the ground state's gap by 0.41 eV. Unless it is said below, a deep level stays put while those edges move, so its depth changes by that edge's shift.", "Only the nearest neighbours are listed, so longer bonds may be left out.", "The remaining notes are on the crystal's structure and ground state.", "A measured crystal that otherwise matches it is reported with a distortion to a lower symmetry, which the calculated one lacks.", "r²SCAN binds monovalent Cu in oxides too weakly against divalent Cu and the metal, by about 0.1 eV for each Cu atom in our test against measurement. So it makes Cu₂O unstable against CuO and Cu, though the real one is stable.", "r²SCAN puts Cu's and Ag's filled d levels too high, so such a compound's gap is typically 0.8 to 1.5 eV too narrow, and can close.", "With spin–orbit coupling a gap in r²SCAN is usually too narrow, so it needn't be nearer the real one than the gap without."], "caution": "Some of these results are doubtful; see the notes after them.", "structure": {"cell": {"a": 5.01, "b": 6.052, "c": 6.161, "alpha": 109.45, "beta": 92.08, "gamma": 112.49}, "sites": [["Bi", "1a", 0, 0, 0], ["Cu", "1f", 0.5, 0, 0.5], ["W", "2i", 0.2443, 0.4767, 0.6667], ["O", "2i", 0.003, 0.254, 0.7759], ["O", "2i", 0.032, 0.6899, 0.6623], ["O", "2i", 0.4608, 0.2968, 0.5227], ["O", "2i", 0.4965, 0.7255, 0.9244]], "relaxed_in": "r²SCAN", "starting_structure": "a measured one from the Crystallography Open Database"}, "values": {"stable_charges": null, "transition_levels": null, "formation_energy_with_fermi_level_at_valence_band_top_eV": null, "formation_energy_with_fermi_level_in_mid_gap_eV": null}, "ground_state": {"method": "r²SCAN", "program": "our DFT code", "energy_above_hull_meV_per_atom": 28, "magnetic_order": "none"}, "notes_on_the_results": {"notes": ["The defect's levels aren't settled, since at a charge of +1 the whole cell rearranged. Started from the same rearrangement, the perfect supercell gains nothing that matters in PBEsol, so the rearrangement is the defect's own, and reaches too far for this cell.", "The study goes on without counting those runs of the defect, so none of the numbers below is settled. That leaves no calculated state at a charge of +1, though one there may be stable. It may lie far lower, so any formation energy below may be far too high, and any charge beyond those that were calculated is a guess. As the Fermi level rises through the gap, the defect's charge goes from 0 to −1. (0/−1) lies 0.44 eV above the valence-band top and 1.91 eV below the conduction-band bottom: its hole traps itself on a single Cu (one with 3 O neighbours), though it is at the point of spreading. That comes from the closed shell's own orbital, counted from the band edge, which avoids the self-interaction that spreads such a carrier. This level moves with that edge, so HSE06's shift is no part of its depth.", "At a charge of −1, it has 6 O at 2.48 to 2.55 Å, where Bi had 6 O at 2.35 to 2.38 Å. At a charge of 0 the defect has the trapped hole. 54% of its orbital is on one Cu, with 15% on another Cu, 4.9 Å away. The first Cu's 3 bonds to O, of 1.86 to 2.29 Å, change by between −0.16 and +0.01 Å.", "Formation energy, not settled: −0.40 eV with the Fermi level in mid-gap (0.33 eV at the valence-band top and −1.57 eV at the conduction-band bottom), under the conditions of growth that favour the defect most, with chemical potentials, counted from the elements at 0 K, of −1.72 eV for Pb and −1.39 eV for Bi, in equilibrium with elemental Cu, solid CuO from the Materials Project, solid Bi₂W₂O₉ from the Materials Project and solid PbWO₄ from the Materials Project. Where the energy is below zero, the defect would form until it had moved the Fermi level. These energies put the crystal 28 meV per atom above its competing phases of other formulas, which is within the functional's error, so it is taken as level with them, which narrows the chemical potentials' range or fixes them.", "At a charge of 0 the defect can capture an electron from the conduction-band bottom, which frees 1.91 eV. Its luminescence isn't settled, since its levels aren't, so these numbers are only for information. The atoms then move, by 1.9 amu^½ Å in mass-weighted distance, and give 0.36 eV to phonons, so the emission peaks at 1.55 eV. Of that relaxation, 0.24 eV is the correction for the cell's size, mostly for the ions' polarisation beyond it. The motion and its forces are only those within the cell. By the forces that set off that motion, the phonons' mean energy is 49 meV, and so the Huang–Rhys factor is 7.3. That makes the band 0.31 eV wide at half its height in the cold, and 0.36 eV at 300 K. The two states' parabolas cross 1.7 eV up, which is the classical barrier to capture without light. Any error in HSE06's gap passes into these energies.", "At a charge of +1 at least one starting structure didn't settle, or rearranged the whole cell, and is left out. Spin–orbit coupling is left out, and could move a level in the 6p shell of Pb by half an eV or more, though hardly one in its 6s shell.", "These further numbers aren't settled. A state at a charge of +1 isn't counted, since the whole cell rearranged. If it is counted, then by r²SCAN's own states, at +1 and −1, without the trapped one, the uncounted state at a charge of +1 misses being stable by 2.78 eV.", "The remaining notes are on the crystal's structure and ground state.", "The crystal's relaxation began in space group P1 with 12 atoms in the primitive cell, and ended within 0.03 Å of the higher symmetry of space group P-1."]}, "run_times": {"this_property": ["Our DFT code, r²SCAN single point (12 atoms, 64 k-points): 11 s on 4 vCPUs (AMD EPYC).", "Our DFT code, r²SCAN single point (12 atoms, 240 k-points): 10 s on 16 vCPUs (AMD EPYC).", "Our DFT code, HSE06 single point with band energies (12 atoms, 120 k-points, bands at 5 k-points): 4.8 min on 16 vCPUs (AMD EPYC).", "Our DFT code, r²SCAN single point with band energies (12 atoms, 120 k-points, bands at 4 k-points): 25 s on 4 vCPUs (AMD EPYC).", "Our DFT code, r²SCAN DFPT Γ-point phonons, permittivity and Born charges with their ground state (12 atoms, 150 k-points, further k-points of its own for the field's response): 81 s on 16 vCPUs (AMD EPYC).", "pydefect, finite-size charge corrections, 11 runs: 1 to 4 s each on 4 vCPUs, summing to 29 s.", "Its runs, timed or not, include those on the perfect crystal, and any on an element, but not those behind its hull of competing phases."]}}